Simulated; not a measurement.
{"formula": "Pb2ZrTiO6", "space_group": "R3m", "property": "a dopant's or impurity's charge states, levels and formation energy", "of": {"defect": "Ni on Pb's site", "site": ["Pb", "3a", 0, 0, 0.4975]}, "series": ["Guests on Pb's site in Pb2ZrTiO6 (R3m)", "Ni on Pb's site in different crystals"], "results": {"r²SCAN": {"method": {"name": "r²SCAN supercell at one k-point, searched from several starting structures in PBEsol, corrected for its size, and set against HSE06's band edges", "program": "VASP 6.6.1 for the supercells and the alignment of the band edges, and our DFT code for the host's permittivities, gap in HSE06 and competing phases, with our own scripts for the search, the relaxations and the size correction", "known_error": "As it's run here, against 45 measured levels of 3d metals on a site (19 in Si or Ge), this method was 0.21 eV off on average, or 17% of the gap (101% at worst), and mostly too high, where guessing mid-gap is 24% off. Any that it didn't find in the gap (8) count as at its edge. That missed our pass mark, since it often mistook the change from one guest to another. As it's run here, 30 levels of 3d metals were 0.19 eV from measured ones on average, or 22% of their mean depth, and mostly too high. Any that it didn't find in the gap (1) count as at its edge. The tests of the method as it's run here weren't blind: the calculation, and our rules for which values count, were refined after results on those cases had been seen, though nothing was fitted to them. With earlier builds and no larger supercell, a blind test passed our mark on 28 levels of Ti to Cu, nearly all in tetrahedral semiconductors, whose depths were 0.18 eV from measured ones on average (21% of the mean depth), though both in gaps of over 3.5 eV were 0.8 eV too high. Formation energies were checked only for 8 interstitial 3d metals in Si, and were 0.43 eV (16%) from measured ones on average, and mostly too low.", "formation_energies": "They are VASP's, and aren't shifted to our DFT code's, since no repeat in that code gave one. Only one of the host's elements is set by our DFT code's formation energy of the host. VASP's PAW files here are lighter, and on 247 binary compounds such files' formation energies differed from our DFT code's by 2% on average, but by up to 0.6 eV an ion in oxides."}, "values": {"stable_charges": null, "transition_levels": null, "formation_energy_with_fermi_level_at_valence_band_top_eV": null, "formation_energy_with_fermi_level_in_mid_gap_eV": null}}, "HSE06": {"method": {"name": "HSE06 supercell at one k-point, with the atoms relaxed from where r²SCAN left them after a search in PBEsol, and also from where the other hybrid did, and corrected for its size", "program": "Our DFT code, after the semilocal runs in VASP 6.6.1, with our own scripts for the search, the relaxations and the size correction", "known_error": "As it's run here, against 45 measured levels of 3d metals on a site (19 in Si or Ge), this method was 0.18 eV off on average, or 16% of the gap (101% at worst), where guessing mid-gap is 24% off. Any that it didn't find in the gap (7) count as at its edge. That missed our pass mark, since it often mistook the change from one guest to another. As it's run here, 30 levels of 3d metals were 0.18 eV from measured ones on average, or 21% of their mean depth. Any that it didn't find in the gap (5) count as at its edge. The tests of the method as it's run here weren't blind: the calculation, and our rules for which values count, were refined after results on those cases had been seen, though nothing was fitted to them."}, "values": {"stable_charges": null, "transition_levels": null}}, "DD-RSH-CAM": {"method": {"name": "DD-RSH-CAM supercell at one k-point, with the atoms relaxed from where r²SCAN left them after a search in PBEsol, and also from where the other hybrid did, and corrected for its size", "program": "Our DFT code, after the semilocal runs in VASP 6.6.1, with our own scripts for the search, the relaxations and the size correction", "known_error": "As it's run here, against 42 measured levels of 3d metals on a site (19 in Si or Ge), this method was 0.23 eV off on average, or 19% of the gap (89% at worst), where guessing mid-gap is 24% off. Any that it didn't find in the gap (7) count as at its edge. That missed our pass mark, since it often mistook the change from one guest to another. It gave no value for 3 more. As it's run here, 27 levels of 3d metals were 0.44 eV from measured ones on average, or 51% of their mean depth. We count that as a miss. Any that it didn't find in the gap (7) count as at its edge. It gave no value for 3 more, which may be the harder ones. The tests of the method as it's run here weren't blind: the calculation, and our rules for which values count, were refined after results on those cases had been seen, though nothing was fitted to them."}, "values": {"stable_charges": null, "transition_levels": null}}}, "agreement": "No functional gave this defect settled charges or levels, so there are none to compare. At a charge of 0 their spins differ, with a net moment of 0 μB in r²SCAN, 0 μB in HSE06 and 2 μB in DD-RSH-CAM.", "explaining_quantities": {"about": "These are for the first supercell, and the charges that came out stable, except those whose energy is only an estimate. Each functional relaxes from the last one's structure, and stops once it's predicted to gain under 8 meV more (16 in r²SCAN, after its first step), so distances may be a few hundredths of an Å off its own minimum, or still the last one's. One k-point can split bonds that should be equal, by as much as 6% for a soft centre in a narrow gap, and so a splitting of that size doesn't show a real distortion. A guest's move off its site may be false too. Orbitals are Kohn–Sham ones at the supercell's one k-point, which misses the band edges, and count from that functional's own valence-band top with no correction for the cell's charge, so they aren't transition levels. The nearest atoms needn't all be bonded.", "host_band_edges_on_r²SCAN's_structure_with_the_mean_potentials_aligned": {"r²SCAN": {"valence_band_top_eV": 0.0, "conduction_band_bottom_eV": 2.99}, "HSE06": {"valence_band_top_eV": -0.43, "conduction_band_bottom_eV": 3.45}}, "r²SCAN": {"moments_and_shares": "within VASP's atomic spheres", "nearest_atoms_of_the_replaced_atom_Å": {"O": [2.5, 2.5, 2.5, 2.88, 2.89, 2.89, 2.91, 2.91, 2.91]}, "by_charge": {"+1": {"is_settled": false, "nearest_atoms_Å": {"O": [1.8, 1.8, 1.87, 1.88], "Pb": [2.9], "Zr": [2.96, 3.03], "Ti": [2.98, 2.99]}, "guest_off_its_site_Å": 1.48, "largest_move_of_a_host_atom_Å": 0.32, "the_cell's_moment_μB": 1, "moment_on_the_guest_μB": 0.77, "highest_filled_orbital": {"eV": -0.2, "percent_on_the_guest": 10}, "lowest_empty_orbital": {"eV": 0.67, "percent_on_the_guest": 72}}, "0": {"is_settled": false, "nearest_atoms_Å": {"O": [1.88, 1.88, 1.88, 1.88], "Pb": [2.76], "Zr": [2.89, 3.0], "Ti": [2.94, 2.95]}, "guest_off_its_site_Å": 1.56, "largest_move_of_a_host_atom_Å": 0.26, "the_cell's_moment_μB": 0, "highest_filled_orbital": {"eV": 0.74, "percent_on_the_guest": 78}, "lowest_empty_orbital": {"eV": 2.7, "percent_on_the_guest": 63}}, "-1": {"is_settled": false, "nearest_atoms_Å": {"O": [2.03, 2.03, 2.03, 2.04], "Pb": [2.73], "Zr": [2.84, 2.94], "Ti": [2.85, 2.94]}, "guest_off_its_site_Å": 1.6, "largest_move_of_a_host_atom_Å": 0.29, "the_cell's_moment_μB": 1, "moment_on_the_guest_μB": 0.92, "highest_filled_orbital": {"eV": 1.63, "percent_on_the_guest": 82}, "lowest_empty_orbital": {"eV": 3.07, "percent_on_the_guest": 1}}, "-2": {"is_settled": false, "nearest_atoms_Å": {"O": [1.9, 1.92, 2.04, 2.91], "Pb": [2.66], "Ti": [2.67, 2.94], "Zr": [2.8, 2.87]}, "guest_off_its_site_Å": 1.66, "largest_move_of_a_host_atom_Å": 0.56, "the_cell's_moment_μB": 0, "highest_filled_orbital": {"eV": 1.75, "percent_on_the_guest": 69}, "lowest_empty_orbital": {"eV": 3.09, "percent_on_the_guest": 1}}}}, "HSE06": {"moments_and_shares": "Hirshfeld's and Voronoi's, in our DFT code", "nearest_atoms_of_the_replaced_atom_Å": {"O": [2.47, 2.47, 2.48, 2.89, 2.9, 2.9, 2.92, 2.92, 2.93]}, "by_charge": {"+1": {"is_settled": false, "nearest_atoms_Å": {"O": [1.79, 1.79, 1.85, 1.86], "Pb": [2.9], "Zr": [2.96, 3.03], "Ti": [2.99, 3.01]}, "guest_off_its_site_Å": 1.49, "largest_move_of_a_host_atom_Å": 0.31, "the_cell's_moment_μB": 1, "moment_on_the_guest_μB": 0.89, "highest_filled_orbital": {"eV": -0.26, "percent_on_the_guest": 2}, "lowest_empty_orbital": {"eV": 2.19, "percent_on_the_guest": 74}}, "0": {"is_settled": false, "nearest_atoms_Å": {"O": [1.88, 1.88, 1.89, 1.89], "Pb": [2.79], "Zr": [2.87, 3.0], "Ti": [2.94, 2.96]}, "guest_off_its_site_Å": 1.56, "largest_move_of_a_host_atom_Å": 0.28, "the_cell's_moment_μB": 0, "highest_filled_orbital": {"eV": 0.13, "percent_on_the_guest": 44}, "lowest_empty_orbital": {"eV": 4.05, "percent_on_the_guest": 3}}, "-1": {"is_settled": false, "nearest_atoms_Å": {"O": [2.05, 2.06, 2.06, 2.06], "Pb": [2.79], "Zr": [2.84, 2.95], "Ti": [2.88, 2.93]}, "guest_off_its_site_Å": 1.54, "largest_move_of_a_host_atom_Å": 0.27, "the_cell's_moment_μB": 1, "moment_on_the_guest_μB": 0.93, "highest_filled_orbital": {"eV": 1.34, "percent_on_the_guest": 78}, "lowest_empty_orbital": {"eV": 4.05, "percent_on_the_guest": 1}}, "-2": {"is_settled": false, "nearest_atoms_Å": {"O": [2.05, 2.06, 2.06, 2.08], "Pb": [2.78], "Zr": [2.86, 2.92], "Ti": [2.89, 2.93]}, "guest_off_its_site_Å": 1.55, "largest_move_of_a_host_atom_Å": 0.3, "the_cell's_moment_μB": 0, "moment_on_the_guest_μB": 0.91, "highest_filled_orbital": {"eV": 2.41, "percent_on_the_guest": 4}, "lowest_empty_orbital": {"eV": 4.11, "percent_on_the_guest": 1}}}}, "DD-RSH-CAM": {"moments_and_shares": "Hirshfeld's and Voronoi's, in our DFT code", "nearest_atoms_of_the_replaced_atom_Å": {"O": [2.44, 2.45, 2.45, 2.89, 2.9, 2.9, 2.92, 2.92, 2.93]}, "by_charge": {"+1": {"is_settled": false, "nearest_atoms_Å": {"O": [1.85, 1.85, 1.85, 1.86], "Pb": [2.85], "Zr": [2.93, 3.04], "Ti": [2.99, 2.99]}, "guest_off_its_site_Å": 1.57, "largest_move_of_a_host_atom_Å": 0.3, "the_cell's_moment_μB": 1, "moment_on_the_guest_μB": 1.34, "highest_filled_orbital": {"eV": -0.26, "percent_on_the_guest": 1}, "lowest_empty_orbital": {"eV": 2.34, "percent_on_the_guest": 34}}, "0": {"is_settled": false, "nearest_atoms_Å": {"O": [1.98, 1.99, 1.99, 1.99], "Zr": [2.93, 3.04], "Pb": [2.96], "Ti": [2.98, 2.99]}, "guest_off_its_site_Å": 1.41, "largest_move_of_a_host_atom_Å": 0.27, "the_cell's_moment_μB": 2, "moment_on_the_guest_μB": 1.82, "highest_filled_orbital": {"eV": -0.27, "percent_on_the_guest": 1}, "lowest_empty_orbital": {"eV": 4.71, "percent_on_the_guest": 24}}, "-2": {"is_settled": false, "nearest_atoms_Å": {"O": [2.06, 2.07, 2.07, 2.09], "Pb": [2.85], "Zr": [2.88, 2.93], "Ti": [2.91, 2.92]}, "guest_off_its_site_Å": 1.47, "largest_move_of_a_host_atom_Å": 0.32, "the_cell's_moment_μB": 0, "moment_on_the_guest_μB": 1.01, "highest_filled_orbital": {"eV": 1.83, "percent_on_the_guest": 77}, "lowest_empty_orbital": {"eV": 4.77, "percent_on_the_guest": 0}}}}}, "structure": {"host": {"relaxed_in": "r²SCAN", "relaxed_by": "our DFT code", "cell": {"a": 5.734, "c": 14.243}, "sites": [["Pb", "3a", 0, 0, 0], ["Pb", "3a", 0, 0, 0.4975], ["Zr", "3a", 0, 0, 0.7297], ["Ti", "3a", 0, 0, 0.2297], ["O", "9b", 0.1667, 0.8333, 0.2936], ["O", "9b", 0.1768, 0.8232, 0.7988]], "starting_structure": "a calculated one from the Materials Project"}, "defect_in_r²SCAN": {"supercell_vectors_Å": [[5.734, -6.621, -4.748], [-2.867, 8.276, -4.748], [5.734, 6.621, 4.748]], "the_16_nearest_atoms_from_the_guest_by_charge_Å": {"+1, not settled": [["O", -1.09, -0.86, 1.15], ["O", 1.4, 0.69, -0.9], ["O", 0.17, 1.45, 1.17], ["O", 0.09, -1.6, -0.97], ["Pb", 1.87, -1.11, 1.92], ["Zr", 1.78, -1.01, -2.14], ["Ti", 1.72, 2.41, 0.35], ["Ti", -1.23, -2.71, 0.33], ["Zr", -1.19, 0.73, 2.69], ["O", 0.39, 3.22, -1.02], ["O", -2.61, -2.0, -0.95], ["O", 0.26, -0.14, -3.48], ["O", -2.78, 1.55, 1.53], ["O", 0.29, -3.38, 1.33], ["O", 3.06, 1.53, 1.37], ["O", 0.37, -0.23, 3.72]], "0, not settled": [["O", 0.14, 1.48, 1.15], ["O", 0.06, -1.59, -1.0], ["O", -1.19, -0.88, 1.16], ["O", 1.4, 0.77, -0.99], ["Pb", 1.77, -1.05, 1.84], ["Zr", 1.7, -0.95, -2.14], ["Ti", 1.64, 2.42, 0.31], ["Ti", -1.3, -2.63, 0.32], ["Zr", -1.24, 0.74, 2.62], ["O", 0.32, 3.28, -1.06], ["O", -2.67, -1.97, -1.01], ["O", 0.18, -0.11, -3.51], ["O", -2.83, 1.6, 1.48], ["O", 0.25, -3.36, 1.29], ["O", 3.01, 1.55, 1.33], ["O", 0.33, -0.17, 3.68]], "-1, not settled": [["O", 0.05, -1.72, -1.06], ["O", 1.48, 0.87, -1.08], ["O", -1.33, -0.91, 1.24], ["O", 0.13, 1.65, 1.19], ["Pb", 1.86, -1.02, 1.73], ["Zr", 1.64, -0.9, -2.14], ["Ti", -1.21, -2.57, 0.28], ["Zr", -1.17, 0.78, 2.58], ["Ti", 1.63, 2.43, 0.28], ["O", -2.7, -1.89, -1.06], ["O", 0.36, 3.35, -1.11], ["O", 0.18, -0.09, -3.56], ["O", -2.88, 1.56, 1.43], ["O", 2.98, 1.56, 1.28], ["O", 0.16, -3.38, 1.28], ["O", 0.31, -0.15, 3.66]], "-2, not settled": [["O", 1.34, 0.64, -1.18], ["O", -1.29, -1.04, 0.96], ["O", 0.04, 1.66, 1.18], ["Pb", 1.76, -1.28, 1.53], ["Ti", 1.51, 2.2, 0.11], ["Zr", -1.25, 0.58, 2.43], ["Zr", 1.42, -1.13, -2.23], ["O", 0.07, -2.49, -1.5], ["Ti", -1.22, -2.68, 0.01], ["O", 0.28, 3.14, -1.27], ["O", 2.9, 1.39, 1.12], ["O", -2.96, 1.35, 1.26], ["O", 0.21, -0.34, 3.5], ["O", -2.68, -2.05, -1.28], ["O", 0.03, -0.37, -3.69], ["O", 0.08, -3.58, 1.09]]}}}, "notes": {"on all the methods": ["Charges from +2 to −2 were calculated, in a supercell of 60 atoms whose images lie 10.0 Å apart. There, at one mean-value k-point, away from Γ, VASP relaxed 80 defect structures with PBEsol, and then, with r²SCAN, the best at each charge that the defect held. A relaxation stops, often at its first step in the second functional, once it is predicted to gain under 4 meV more in the first or 8 meV in the second (16 after its first step), and that gain is counted. One that runs out of steps may have up to 50 meV left. The size correction (after Kumagai and Oba) uses a static permittivity of 30 to 177 by axis. Each of two sites of Pb had its own search through the charges. The numbers here are for the site Pb2, on which the defect costs least in PBEsol at a charge of 0.", "The levels on the other site are only for information, and are from r²SCAN's energies, counted from HSE06's valence-band top. On Pb1 it costs 0.06 eV more in mid-gap, and has (+3/+1) at 0.47 eV; (+1/0) at 1.11 eV; (0/−1) at 2.38 eV; (−1/−2) at 3.36 eV, though that isn't settled. On Pb1 the levels aren't settled, since at a charge of +4 and +2 a rearrangement reached the far half of the cell. Started from the same rearrangement, the perfect supercell gains nothing that matters in PBEsol, so the rearrangement is the defect's own, and reaches too far for this cell. So a lower state on another site may have been missed.", "An electron that might trap itself beside it wasn't sought.", "Only the nearest neighbours are listed, so longer bonds may be left out.", "An element's sites are numbered in the order in which the structure lists them.", "Every value leaves out spin–orbit coupling, which in r²SCAN narrows the host's gap by 0.03 eV (1%).", "The host was relaxed with its symmetry kept. On a coarser k-mesh that both codes took, VASP's gap with the supercell's PAW files differs from our DFT code's in HSE06 by −0.056 eV (−1.4%), and in DD-RSH-CAM by +0.013 eV (+0.3%). The conduction-band bottom is set by our DFT code's gap, so depths below it from VASP's cells would change by as much against VASP's own.", "DD-RSH-CAM's share of exact exchange comes from the electronic permittivity in r²SCAN, and wasn't made self-consistent. Fitted to the screening in the random-phase approximation on r²SCAN's bands, its inverse range is 1.40 Å⁻¹.", "The search can miss a lower structure. In the quickest 59 settled defects of a random sample, twelve further random starting structures at each charge that they held lowered the least energy at some Fermi level by over 0.1 eV in 8, in r²SCAN's first supercell, and by up to 1.3 eV (26% of that gap). This record's search had no such random structures.", "To scale any error here, 0.1 eV is 2.6% of this crystal's gap in HSE06. The tests and other runs of ours that the methods' notes cite mostly used earlier builds of the programs."], "on r²SCAN": ["The band edges are HSE06's, by our DFT code, 3.9 eV apart, with the top placed by VASP. Aligned by the mean electrostatic potential, HSE06's valence-band top lies 0.43 eV below r²SCAN's, and its conduction-band bottom 0.46 eV above r²SCAN's, whose gap is 2.99 eV with the supercell's settings. Unless it is said below, a deep level stays put while those edges move, so its depth changes by that edge's shift.", "The defect's levels aren't settled, since at a charge of +2 a rearrangement reached the far half of the cell. Started from the same rearrangement, the perfect supercell gains nothing that matters in PBEsol, so the rearrangement is the defect's own, and reaches too far for this cell.", "The study goes on without counting those runs of the defect, so none of the numbers below is settled. As the Fermi level rises through the gap, the defect's charge goes from +1 to 0, then −1, then −2. (+1/0) lies 1.09 eV above the valence-band top and 2.79 eV below the conduction-band bottom. (0/−1) lies 2.41 eV above the valence-band top and 1.46 eV below the conduction-band bottom. (−1/−2) lies 3.35 eV above the valence-band top and 0.53 eV below the conduction-band bottom.", "At a charge of 0, it has 4 O at 1.88 Å, where Pb had 9 O at 2.48 to 2.90 Å (of which 5 O are now 3.46 to 4.41 Å away), and lies 1.6 Å off the site. At a charge of −1, with one unpaired electron and 80% of the atoms' spin on one Ni, it has 4 O at 2.03 Å, where Pb had 9 O at 2.48 to 2.90 Å (of which 5 O are now 3.46 to 4.48 Å away), and lies 1.6 Å off the site. At a charge of +1, with one unpaired electron and 71% of the atoms' spin on one Ni, it has 4 O at 1.80 to 1.88 Å, where Pb had 9 O at 2.48 to 2.90 Å (of which 5 O are now 3.40 to 4.33 Å away), and lies 1.5 Å off the site. At a charge of −2, it has 4 O at 1.90 to 2.91 Å, where Pb had 9 O at 2.48 to 2.90 Å (of which 5 O are now 3.40 to 4.60 Å away), and lies 1.7 Å off the site.", "Formation energy, not settled: 1.35 eV with the Fermi level in mid-gap (0.26 eV at the valence-band top and −0.64 eV at the conduction-band bottom), under the conditions of growth that favour the defect most, with chemical potentials, counted from the elements at 0 K, of −1.31 eV for Ni and −1.39 eV for Pb, in equilibrium with solid NiO from the Materials Project and solid PbO from the Materials Project. Where the energy is below zero, the defect would form until it had moved the Fermi level. These energies put the crystal 31 meV per atom above its competing phases of other formulas, so it is taken as level with them, which narrows the chemical potentials' range or fixes them.", "At a charge of −1 the defect can capture a hole from the valence-band top, which frees 2.41 eV. Its luminescence isn't settled, since its levels aren't, so these numbers are only for information. The atoms then move, by 6.9 amu^½ Å in mass-weighted distance, and give 1.18 eV to phonons, so the emission peaks at 1.24 eV. Of that relaxation, 0.29 eV is the correction for the cell's size, mostly for the ions' polarisation beyond it. The motion and its forces are only those within the cell. By the forces that set off that motion, the phonons' mean energy is 54 meV, and so the Huang–Rhys factor is 22. That makes the band 0.60 eV wide at half its height in the cold, and 0.67 eV at 300 K. The two states' parabolas cross 0.32 eV up, which is the classical barrier to capture without light. Any error in HSE06's gap passes into these energies.", "At a charge of +2 at least one starting structure didn't settle, or moved atoms too far out for this cell, and is left out. Where Ni has a partly filled d or f shell, its levels are less sure, since r²SCAN misplaces such a shell.", "These further numbers aren't settled. Another state at a charge of +2 isn't counted, since a rearrangement reached the far half of the cell. If it is counted, then by r²SCAN's own states, at +2, +1, 0, −1 and −2, (+2/+1) lies 0.28 eV above the valence-band top.", "The chemical potentials rest on energies at 0 K in r²SCAN, by our DFT code, of the elements, the host and any competing phases, each relaxed within its symmetry and searched for lower magnetic states in small cells. Those phases were picked from lists of known and predicted crystals by earlier calculations and learned potentials' estimates, so one may have been missed. Unmeasured cells that seem to be only the host with a little of the guest weren't counted.", "The formation energy depends only on the difference between the two chemical potentials, and other pairs may give the same."], "on HSE06": ["The defect's levels aren't settled, since at a charge of +2 a rearrangement reached the far half of the cell. Started from the same rearrangement, the perfect supercell gains nothing that matters in PBEsol, so the rearrangement is the defect's own, and reaches too far for this cell. The study goes on without counting those runs of the defect, so none of the numbers below is settled.", "Our DFT code then relaxed the perfect cell and ten of the defect's structures in HSE06, on the same lattice. The perfect cell's atoms moved by up to 0.04 Å, which gained 0.07 eV, and the defect's structures were given the same moves beforehand. The valence-band top and the gap of 3.92 eV are HSE06's by our DFT code for the crystal's own cell, whose atoms were relaxed likewise, but on a k-mesh and with its symmetry kept. That widened the gap by 0.04 eV.", "At each structure's end our DFT code searched for a lower electronic state, with the net spin free. The atoms were held in that search, so it can miss a state that is lower only once they have moved. For the states that count it found none more than 0.03 eV lower.", "At a charge of +2 the defect was also relaxed from the structure and spin that it has in DD-RSH-CAM, which gave no clearly lower state that it holds tightly. At a charge of 0 the defect was also relaxed from the structure and spin that it has in DD-RSH-CAM, which gave no clearly lower state that it holds tightly. At a charge of −2 the defect was also relaxed from the structure and spin that it has in DD-RSH-CAM, which gave the state that counts, whose gain on relaxing is from there.", "As the Fermi level rises through the gap, the defect's charge goes from +1 to 0, then −1, then −2. (+1/0) lies 0.90 eV above the valence-band top and 3.01 eV below the conduction-band bottom. (0/−1) lies 2.43 eV above the valence-band top and 1.49 eV below the conduction-band bottom. (−1/−2) lies 3.32 eV above the valence-band top and 0.59 eV below the conduction-band bottom.", "Counting from the valence-band top, the study from r²SCAN's energies, in HSE06's gap of 3.88 eV on r²SCAN's structure, has (+1/0) at 1.09 eV; (0/−1) at 2.41 eV; (−1/−2) at 3.35 eV.", "At a charge of 0, it has 4 O at 1.88 Å, where Pb had 9 O at 2.45 to 2.92 Å (of which 5 O are now 3.46 to 4.43 Å away), and lies 1.6 Å off the site. At a charge of +1, with one unpaired electron and 79% of the atoms' spin on one Ni, it has 4 O at 1.79 to 1.86 Å, where Pb had 9 O at 2.45 to 2.92 Å (of which 5 O are now 3.41 to 4.36 Å away), and lies 1.5 Å off the site. At a charge of −1, with one unpaired electron and 84% of the atoms' spin on one Ni, it has 4 O at 2.06 Å, where Pb had 9 O at 2.45 to 2.92 Å (of which 5 O are now 3.46 to 4.44 Å away), and lies 1.5 Å off the site. At a charge of −2, it has 4 O at 2.05 to 2.08 Å, where Pb had 9 O at 2.45 to 2.92 Å (of which 5 O are now 3.45 to 4.43 Å away), and lies 1.5 Å off the site.", "The defect's own relaxation in HSE06 gained 0.78 eV at +2, 0.06 eV at +1, 0.06 eV at 0, 0.05 eV at −1 and 0.03 eV at −2.", "At a charge of −1 the defect can capture a hole from the valence-band top, which frees 2.43 eV. Its luminescence isn't settled, since its levels aren't, so these numbers are only for information. The atoms then move, by 6.9 amu^½ Å in mass-weighted distance, and give 1.47 eV to phonons, so the emission peaks at 0.96 eV. Of that relaxation, 0.31 eV is the correction for the cell's size, mostly for the ions' polarisation beyond it. The motion and its forces are only those within the cell. By the forces that set off that motion, the phonons' mean energy is 56 meV, and so the Huang–Rhys factor is 26. That makes the band 0.68 eV wide at half its height in the cold, and 0.76 eV at 300 K. The two states' parabolas cross 0.16 eV up, which is the classical barrier to capture without light. Any error in HSE06's gap passes into these energies.", "At a charge of +2 at least one starting structure didn't settle, or moved atoms too far out for this cell, and is left out. Where Ni has a partly filled d or f shell, its levels are less sure, since its starting structures and spins come from semilocal functionals, and a hybrid too can misplace such a shell.", "These further numbers aren't settled. Another state at a charge of +2 isn't counted, since a rearrangement reached the far half of the cell before the hybrid's own relaxation. If it is counted, then by HSE06's own states, at +2, +1, 0, −1 and −2, the uncounted state at a charge of +2 misses being stable by 0.02 eV."], "on DD-RSH-CAM": ["The defect's levels aren't settled, since at a charge of +2 a rearrangement reached the far half of the cell. Started from the same rearrangement, the perfect supercell gains nothing that matters in PBEsol, so the rearrangement is the defect's own, and reaches too far for this cell. The study goes on without counting those runs of the defect, so none of the numbers below is settled.", "Our DFT code then relaxed the perfect cell and nine of the defect's structures in DD-RSH-CAM, on the same lattice. The perfect cell's atoms moved by up to 0.06 Å, which gained 0.17 eV, and the defect's structures were given the same moves beforehand. The valence-band top and the gap of 4.42 eV are DD-RSH-CAM's by our DFT code for the crystal's own cell, whose atoms were relaxed likewise, but on a k-mesh and with its symmetry kept. That widened the gap by 0.05 eV. DD-RSH-CAM's share of exact exchange falls from 100% at short range to 16% at long range, which is the inverse of the crystal's electronic permittivity, and is half way between at 0.3 Å. Where a band edge is made of d levels whose shell isn't full, DD-RSH-CAM's gap can be far too wide: by 1 to 3 eV in the monoxides from MnO to NiO (Liu et al., 2020, J. Phys.: Condens. Matter 32, 015502). In our tests it is 0.7 eV too wide in TiO₂, whose shell is empty, and in LiCoO₂, whose cobalt has no moment, it is 6.5 eV where HSE06 gives 4.2.", "At each structure's end our DFT code searched for a lower electronic state, with the net spin free. The atoms were held in that search, so it can miss a state that is lower only once they have moved. At a charge of +2 the state that counts is that search's, with opposed moments and no net spin, and lies 2.07 eV below the state with no net spin from which the search began, which is part of its gain on relaxing. At a charge of 0 the state that counts is that search's, with two unpaired electrons, and lies 0.99 eV below the state with no net spin from which the search began, which is part of its gain on relaxing. At a charge of −2 the state that counts is that search's, with opposed moments and no net spin, and lies 2.30 eV below the state with no net spin from which the search began, which is part of its gain on relaxing.", "At a charge of 0 the defect was also relaxed from the structure and spin that it has in HSE06, which gave no clearly lower state that it holds tightly. At a charge of −2 the defect was also relaxed from the structure and spin that it has in HSE06, which gave no clearly lower state that it holds tightly.", "As the Fermi level rises through the gap, the defect's charge goes from +1 to 0, then −2. (+1/0) lies 0.44 eV above the valence-band top and 3.97 eV below the conduction-band bottom. (0/−2) lies 3.57 eV above the valence-band top and 0.85 eV below the conduction-band bottom. It takes more than one electron at once (negative U), and there the charge −1 lies 0.25 eV higher.", "Counting from the valence-band top, the study from r²SCAN's energies, in HSE06's gap of 3.9 eV, has (+1/0) at 1.09 eV; (0/−1) at 2.41 eV; (−1/−2) at 3.35 eV. That puts (+1/0) 2.79 eV, (0/−1) 1.46 eV and (−1/−2) 0.53 eV below HSE06's conduction-band bottom.", "At a charge of 0, with two unpaired electrons and 91% of the atoms' spin on one Ni, it has 4 O at 1.99 Å, where Pb had 9 O at 2.42 to 2.92 Å (of which 5 O are now 3.34 to 4.31 Å away), and lies 1.4 Å off the site. At a charge of +1, with one unpaired electron and 71% of the atoms' spin on one Ni, it has 4 O at 1.85 Å, where Pb had 9 O at 2.42 to 2.92 Å (of which 5 O are now 3.43 to 4.47 Å away), and lies 1.6 Å off the site. At a charge of −2, it has 4 O at 2.06 to 2.09 Å, where Pb had 9 O at 2.42 to 2.92 Å (of which 5 O are now 3.43 to 4.36 Å away), and lies 1.5 Å off the site.", "The defect's own relaxation in DD-RSH-CAM gained 2.96 eV at +2, 0.25 eV at +1, 1.16 eV at 0, 0.14 eV at −1 and 2.68 eV at −2.", "At a charge of −2 the defect can capture a hole from the valence-band top, which frees 3.32 eV. Its luminescence isn't settled, since its levels aren't, so these numbers are only for information. The atoms then move, by 4.6 amu^½ Å in mass-weighted distance, and give 0.38 eV to phonons, so the emission peaks at 2.94 eV. Of that relaxation, 0.31 eV is the correction for the cell's size, mostly for the ions' polarisation beyond it. The motion and its forces are only those within the cell. They relax too little within the cell for the phonons' energy to be told from noise, but by a classical estimate the band is 0.33 eV wide at half its height at 300 K. As it came, that energy is 160 meV, for a Huang–Rhys factor of 2.4, which is only for information. The two states' parabolas cross 5.8 eV up, which is the classical barrier to capture without light. Any error in DD-RSH-CAM's gap passes into these energies. This capture is at the level (−1/−2), 3.32 eV above the valence-band top and 1.10 eV below the conduction-band bottom. That isn't among the levels above, since the state at a charge of −1 misses being stable by 0.25 eV where it comes nearest. In that state, with one unpaired electron and 86% of the atoms' spin on one Ni, it has 4 O at 2.06 Å, where Pb had 9 O at 2.42 to 2.92 Å (of which 5 O are now 3.45 to 4.42 Å away), and lies 1.5 Å off the site.", "At a charge of +2 at least one starting structure didn't settle, or moved atoms too far out for this cell, and is left out. Where Ni has a partly filled d or f shell, its levels are less sure, since its starting structures and spins come from semilocal functionals, and a hybrid too can misplace such a shell.", "These further numbers aren't settled. Another state at a charge of +2 isn't counted, since a rearrangement reached the far half of the cell before the hybrid's own relaxation. If it is counted, then by DD-RSH-CAM's own states, at +2, +1, 0, −1 and −2, the uncounted state at a charge of +2 misses being stable by 0.41 eV."]}, "run_times": ["HSE06 single point, with a search for lower states, in our DFT code (60 atoms): 20 s on one H200.", "HSE06 relaxation, with a search for lower states, in our DFT code (60 atoms): 18 s on one H200.", "HSE06 band edges of the host in our DFT code (10 atoms): 26 s on 16 vCPUs (AMD EPYC).", "HSE06 relaxation of the host's own cell in our DFT code (10 atoms): 149 s on 8 vCPUs (Intel Xeon).", "HSE06 band edges of the host in our DFT code (10 atoms): 80 s on 8 vCPUs (Intel Xeon).", "HSE06 relaxation, with a search for lower states, in our DFT code, 11 runs (60 atoms): 475 to 6,369 s each on 8 vCPUs (AMD EPYC, Intel Xeon).", "DD-RSH-CAM single point, with a search for lower states, in our DFT code (60 atoms): 26 s on one H200.", "DD-RSH-CAM relaxation, with a search for lower states, in our DFT code (60 atoms): 20 s on one H100.", "DD-RSH-CAM band edges of the host in our DFT code (10 atoms): 46 s on 16 vCPUs (AMD EPYC).", "DD-RSH-CAM relaxation of the host's own cell in our DFT code (10 atoms): 126 s on 8 vCPUs (AMD EPYC).", "DD-RSH-CAM band edges of the host in our DFT code (10 atoms): 94 s on 8 vCPUs (AMD EPYC).", "DD-RSH-CAM relaxation, with a search for lower states, in our DFT code, 10 runs (60 atoms): 817 to 10,078 s each on 8 vCPUs (AMD EPYC, Intel Xeon).", "HSE06 single point, with a search for lower states, in our DFT code (60 atoms): 170 s on 8 vCPUs (AMD EPYC).", "DD-RSH-CAM single point, with a search for lower states, in our DFT code (60 atoms): 1,775 s on 8 vCPUs (AMD EPYC)."]}